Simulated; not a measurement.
{"compound": "Zn2(C6H14NO)2(Et)2", "formula": "C16H38N2O2Zn2", "g_per_mol": 421.3, "ligands_with_charges_guessed_from_their_bond_lengths": {"C6H14NO": "CC([O-])CCN(C)C, bound by 1 N and 1 O to 2 metal atoms", "Et": "C[CH2-], bound by 1 C"}, "crystal": "The start is a measured structure (at 100 K, Han et al., 2020, doi:10.1039/c9dt04644e; COD 7703705). As it's used here, it's in P-1 and is made of molecules, with 2 C16H38N2O2Zn2 in a primitive cell.", "method": "Plane-wave PAW DFT in VASP 6.6.1, at 520 eV, without spin–orbit coupling. rev-vdW-DF2 relaxed the crystal, with its cell and in its starting symmetry unless a mode at Γ proved clearly unstable, and the free molecule. r²SCAN-D4, r²SCAN+rVV10 and, in all but the dearest crystals, PBE0-D4 are single points on those structures. The compound is taken to stay this crystal and to evaporate whole: melting, other crystal forms, the loss of a ligand and decomposition weren't calculated, so a value doesn't show that it can be sublimed. Each molecule is in a cube that keeps it over 9 Å from its images, with a dipole correction. The crystal's k-mesh is 2×2×2 for its energies, in a primitive cell of 9.9×10.2×11.6 Å, and repeats over at least 10.5 Å for its relaxation. PBE0's exact exchange is cut off at 7 Å in both phases. No other size of molecule was tried in the vapour. Every method shares rev-vdW-DF2's harmonic vibrations. The crystal has no thermal expansion or disorder, which overstates the entropy of sublimation and the pressure. The gas is ideal, with one conformer and any mirror image. Above its melting point the real pressure is the liquid's, which is lower. The vibrations come from finite differences, of 0.015 Å in the gas and 0.015 Å in the crystal, in a cell of 240 atoms at one k-point, with Phonopy and no dipole–dipole correction. Imaginary modes count as real, and none as under 8 cm⁻¹. By our own approximation, each group that can turn has a weak further spring, so that its entropy tends to a free rotor's and doesn't grow without limit.", "known_errors": ["In a check against measurements, rev-vdW-DF2 met our marks for enthalpies and temperatures, but missed our mark for changes between like compounds. They're mostly halides, carbonyls, cyclopentadienyls and β-diketonates, with no amide or alkoxide. Some vibrations, single points and gases' shapes were redone after its first scores.", "On 69 measured crystals the enthalpy's mean error was 13% in rev-vdW-DF2, 13% in r²SCAN-D4, 19% in r²SCAN+rVV10 and 11% in PBE0-D4, with biases of +8%, +3%, +17% and +3%. Part of that is the measurements', as two of one compound differ by 13% on average, in the 39 that have several. In rev-vdW-DF2 the change between 92 like pairs was off by 14 kJ/mol (81% of its mean size), with the right sign in 40 of the 53 changes of 10 kJ/mol or more.", "On 29, the kelvins at which a measured pressure is reached were off by 8%, 12%, 8% and 12%, in that order of methods, and the pressures by a mean 1.0, 1.6, 1.0 and 1.7 powers of ten. For the 16 metal-organics, hypothetical packings included, log10 of the calculated pressure over the measured one averaged +1.2, +1.9, +0.1 and +2.4, and 9 M(acac)3's entropies of sublimation were 12 to 20% too high, which r²SCAN+rVV10's high enthalpies offset.", "Hypothetical packings were off by 24% in 25 enthalpies and 15% in 6 temperatures, in rev-vdW-DF2. The worst temperature, ZrBr4's, was off by -44%.", "A second DFT program, our DFT code, repeated 44 early crystals' static energies on the same structures. It differed by a mean 1.5% in r²SCAN+rVV10, but was always lower in rev-vdW-DF2: by 4 to 7% for compounds with carbon, and by up to 18% for halides.", "In small crystals, 680 eV (six tested) or finer grids (five) moved the static energies by 0.6% at most. Another 3 Å on the least vacuum and the mesh's least repeat (eleven) moved them by up to 0.3%, or 2% in SbI3. A larger cell for the vibrations moved six crystals' entropies by up to 1.6%, and their lowest optical modes by up to 7%, but in 39 whose first cell had forces of over 0.04 eV/Å it moved the entropy by up to 6%, and in 17 of those a low mode by 10 to 58%. ", "For a random 30 early molecules of over 35 atoms, a longer search of the gas's shapes, from another seed, gained at most 0.6 kJ/mol (0.3% of the static energy). "], "spin": {"net_unpaired_electrons": "0", "about": "No other spin of the crystal's own molecule was calculated. The monomer's spin was chosen separately."}, "sublimation": [{"change": "Zn2(C6H14NO)2(Et)2, crystal → Zn2(C6H14NO)2(Et)2, gas", "static_energy_kJ_per_mol": {"rev-vdW-DF2": 138.4, "r²SCAN-D4": 124.1, "r²SCAN+rVV10": 143.7, "PBE0-D4": 115.2, "range": "28.5 kJ/mol, 22% of their mean size"}, "enthalpy_at_298_K_kJ_per_mol": {"rev-vdW-DF2": 134.6, "r²SCAN-D4": 120.3, "r²SCAN+rVV10": 139.9, "PBE0-D4": 111.4, "range": "28.5 kJ/mol, 23% of their mean size"}, "entropy_at_298_K_and_1_bar_J_per_mol_K": 251, "zero_point_change_kJ_per_mol": -3.3}, {"change": "1/2 Zn2(C6H14NO)2(Et)2, crystal → ZnC8H19NO (the monomer), gas", "static_energy_kJ_per_mol": {"rev-vdW-DF2": 146.5, "r²SCAN-D4": 153.0, "r²SCAN+rVV10": 165.5, "PBE0-D4": 144.2, "range": "21.3 kJ/mol, 14% of their mean size"}, "enthalpy_at_298_K_kJ_per_mol": {"rev-vdW-DF2": 142.4, "r²SCAN-D4": 148.8, "r²SCAN+rVV10": 161.3, "PBE0-D4": 140.0, "range": "21.3 kJ/mol, 14% of their mean size"}, "entropy_at_298_K_and_1_bar_J_per_mol_K": 237, "zero_point_change_kJ_per_mol": -3.9}], "vapour_pressure_over_the_crystal": {"°C": [25, 125, 175, 225], "log10_Pa": {"r²SCAN-D4": [-3.0, 2.3, 4.0, 5.4], "r²SCAN+rVV10": [-6.4, -0.3, 1.8, 3.4], "PBE0-D4": [-1.4, 3.5, 5.1, 6.3]}, "K_at_which_it_is_133_Pa_(1_Torr)": {"rev-vdW-DF2": 441, "r²SCAN-D4": 393, "r²SCAN+rVV10": 459, "PBE0-D4": 364, "range": "95 K, 23% of their mean size"}, "share_of_the_molecules_there": {"Zn2(C6H14NO)2(Et)2": {"rev-vdW-DF2": 0.98, "r²SCAN-D4": 1.0, "r²SCAN+rVV10": 1.0, "PBE0-D4": 1.0}, "ZnC8H19NO (the monomer)": {"rev-vdW-DF2": 0.02, "r²SCAN-D4": 2.8e-05, "r²SCAN+rVV10": 0.00063, "PBE0-D4": 1.4e-05}}}, "parts_of_the_first_static_energy_kJ_per_mol": {"parting_the_rigid_molecules_in_rev-vdW-DF2": 143.1, "their_relaxing_in_the_gas_in_rev-vdW-DF2": -4.7, "the_D4_term_of_r²SCAN-D4": 81.2, "the_D4_term_of_PBE0-D4": 128.1}, "in_rev-vdW-DF2": {"mean_bonds_Å": {"measured": {"Zn–O": 1.995, "Zn–C": 1.983, "Zn–N": 2.206}, "relaxed_crystal": {"Zn–O": 2.012, "Zn–C": 1.983, "Zn–N": 2.23}, "gas": {"Zn–O": 2.01, "Zn–C": 1.978, "Zn–N": 2.244}}, "crystal": {"density_g_per_cm3": 1.411, "short_contacts_between_molecules_Å": {"C···H": 2.64, "H···H": 2.21, "C···C": 3.4}, "lowest_optical_modes_at_Γ_cm-1": "41 41 46 48 50 53 59 62 65 65 71 71", "space_group": "P-1", "hall_symbol": "-P 1", "cell_Å_and_degrees": [9.907, 10.205, 11.638, 72.927, 89.915, 63.137], "fractional_sites": "Zn 0.6371 0.5280 0.5112; Zn 0.8644 0.4705 0.0281; O 0.5540 0.4349 0.4163; O 0.9477 0.5586 0.8826; N 0.7901 0.2921 0.6429; N 0.7097 0.7084 0.0326; C 0.5644 0.2626 0.3084; C 0.6631 0.8209 0.3936; C 0.7518 0.1618 0.4976; C 0.6547 0.3029 0.3853; C 0.7048 0.2411 0.7332; C 0.9127 0.3010 0.7066; C 0.8615 0.1808 0.5753; C 0.7527 0.6432 0.4485; C 0.9383 0.7259 0.6838; C 0.8414 0.1761 0.0655; C 0.7467 0.8305 0.8175; C 0.8472 0.6870 0.7816; C 0.5887 0.6992 0.1030; C 0.7918 0.7674 0.0906; C 0.6376 0.8120 0.9061; C 0.7497 0.3538 0.0285; H 0.4926 0.3658 0.2295; H 0.4886 0.2255 0.3626; H 0.6407 0.1679 0.2749; H 0.7371 0.8747 0.3596; H 0.6025 0.8750 0.4605; H 0.5753 0.8589 0.3157; H 0.6747 0.1276 0.5527; H 0.8233 0.0627 0.4664; H 0.7345 0.3332 0.3296; H 0.7813 0.1242 0.7990; H 0.6093 0.2384 0.6881; H 0.6566 0.3249 0.7825; H 0.9930 0.1854 0.7722; H 0.8631 0.3840 0.7567; H 0.9770 0.3403 0.6402; H 0.9415 0.0653 0.6422; H 0.9320 0.2212 0.5166; H 0.8434 0.6105 0.5223; H 0.8143 0.5947 0.3791; H 0.0133 0.6213 0.6606; H 0.8620 0.8170 0.6003; H 0.0112 0.7670 0.7175; H 0.7687 0.1203 0.0610; H 0.9293 0.1381 0.0069; H 0.9024 0.1241 0.1598; H 0.6745 0.9265 0.7342; H 0.8215 0.8685 0.8530; H 0.7699 0.6531 0.7428; H 0.5061 0.8155 0.1068; H 0.5262 0.6558 0.0599; H 0.6394 0.6195 0.1966; H 0.7146 0.8885 0.0876; H 0.8357 0.6925 0.1858; H 0.8900 0.7642 0.0452; H 0.5710 0.7654 0.8720; H 0.5538 0.9287 0.9093; H 0.6608 0.3853 0.0874; H 0.6860 0.4014 0.9352"}, "gas": {"Zn2(C6H14NO)2(Et)2": {"search": "The learned potential OrbMol-v2 relaxed 24 shaken starts, with any groups turned, and no other isomer tried. DFT relaxed the shape that it has in the crystal's start, and the potential's lowest. They ended within 0.3 kJ/mol.", "ligand_atoms_at_bonding_distance": "Zn has 1 C and 1 N and 2 O (×2)", "dipole_D": 0.0, "symmetry_within_0.3_Å": {"symmetry_number": 1}, "lowest_modes_cm-1": "27 33 38 51 61 61 76 78 81 84 87 94", "structure_Å": "Zn 1.058 -0.356 1.027; Zn -1.058 0.356 -1.027; O -0.870 0.231 0.964; O 0.870 -0.231 -0.964; N 1.716 1.761 1.373; N -1.716 -1.761 -1.373; C -2.899 1.312 1.699; C 2.899 -1.312 -1.699; C 1.491 -3.072 2.191; C -1.491 3.072 -2.191; C -0.667 2.451 1.985; C 0.667 -2.451 -1.985; C -1.406 1.105 1.943; C 1.406 -1.105 -1.943; C 1.746 2.539 0.126; C 3.072 1.692 1.937; C -1.746 -2.539 -0.126; C -3.072 -1.692 -1.937; C 0.809 2.375 2.374; C -0.809 -2.375 -2.374; C 1.977 -1.616 2.243; C -1.977 1.616 -2.243; H -3.416 0.340 1.684; H -3.059 1.803 0.724; H -3.356 1.937 2.483; H 3.416 -0.340 -1.684; H 3.059 -1.803 -0.724; H 3.356 -1.937 -2.483; H 2.035 -3.729 2.895; H 1.619 -3.512 1.187; H 0.420 -3.154 2.442; H -2.035 3.729 -2.895; H -1.619 3.512 -1.187; H -0.420 3.154 -2.442; H -0.797 2.961 1.014; H -1.158 3.095 2.737; H 0.797 -2.961 -1.014; H 1.158 -3.095 -2.737; H -1.277 0.624 2.940; H 1.277 -0.624 -2.940; H 2.060 3.586 0.321; H 0.760 2.540 -0.352; H 2.452 2.070 -0.573; H 3.460 2.704 2.173; H 3.747 1.213 1.213; H 3.062 1.089 2.856; H -2.060 -3.586 -0.321; H -0.760 -2.540 0.352; H -2.452 -2.070 0.573; H -3.460 -2.704 -2.173; H -3.747 -1.213 -1.213; H -3.062 -1.089 -2.856; H 1.182 3.398 2.604; H 0.907 1.781 3.300; H -1.182 -3.398 -2.604; H -0.907 -1.781 -3.300; H 3.061 -1.583 2.031; H 1.869 -1.236 3.276; H -3.061 1.583 -2.031; H -1.869 1.236 -3.276"}, "ZnC8H19NO (the monomer)": {"search": "The learned potential OrbMol-v2 relaxed 32 shaken starts, with its groups turned and its ligands swung about the metal. DFT relaxed the shape that it has in the crystal's start, and the potential's lowest. The second ended lower, by 0.3 kJ/mol.", "net_unpaired_electrons": 0, "ligand_atoms_at_bonding_distance": "Zn has 1 C and 1 N and 1 O", "dipole_D": 4.12, "symmetry_within_0.3_Å": {"symmetry_number": 1, "is_chiral": true}, "lowest_modes_cm-1": "28 49 71 89 93 133 142 172 219 229 235 245", "structure_Å": "Zn 0.049 0.312 -0.922; O -1.129 1.313 0.055; N 0.560 -1.182 0.734; C 2.617 -0.037 -2.369; C -2.556 2.091 1.795; C 1.089 -0.062 -2.530; C -1.105 0.071 2.187; C -1.906 0.869 1.147; C 1.779 -0.688 1.394; C 0.817 -2.506 0.152; C -0.570 -1.269 1.689; H 2.974 -0.796 -1.653; H 2.977 0.939 -2.006; H 3.135 -0.238 -3.323; H -3.121 2.653 1.039; H -1.777 2.756 2.203; H -3.241 1.804 2.610; H 0.770 -1.048 -2.914; H 0.786 0.668 -3.299; H -0.292 0.709 2.576; H -1.764 -0.147 3.046; H -2.724 0.198 0.786; H 2.066 -1.342 2.243; H 1.622 0.331 1.769; H 2.604 -0.667 0.668; H 1.080 -3.247 0.935; H 1.645 -2.442 -0.567; H -0.080 -2.859 -0.377; H -0.259 -1.905 2.548; H -1.386 -1.806 1.173"}}}, "doubts": ["Some of these results are doubtful; see the notes after them."], "notes_on_the_results": {"doubts": ["The relaxed volume is unusually far from the measured one."]}, "run_times": ["r²SCAN single point on a molecule, to choose its spin, in VASP, 2 runs (30 to 60 atoms): 61 to 71 s each on 16 vCPUs (AMD EPYC).", "rev-vdW-DF2 relaxation of a crystal and its cell in VASP (120 atoms): 797 s on 16 vCPUs (AMD EPYC).", "rev-vdW-DF2 force constants of a crystal by finite differences in VASP, 9 runs (240 atoms): 2,746 to 3,254 s each on 32 vCPUs (AMD EPYC, Intel Xeon).", "phonons and free energies from the force constants, in Phonopy (120 atoms): 5 s on 4 vCPUs (AMD EPYC).", "single points on a crystal, up to r²SCAN+rVV10, in VASP (120 atoms): 833 s on 16 vCPUs (AMD EPYC).", "single points on a crystal, up to PBE0, in VASP (120 atoms): 7,092 s on 32 vCPUs (AMD EPYC).", "rev-vdW-DF2 single point on a molecule in its crystal's shape, in VASP, 2 runs (60 atoms): 139 to 202 s each on 16 vCPUs (AMD EPYC).", "a search of a molecule's shapes, with the learned potential OrbMol-v2, 3 runs (30 to 60 atoms): 60 to 127 s each on 8 vCPUs (AMD EPYC, Intel Xeon).", "rev-vdW-DF2 relaxation of a molecule in VASP, 4 runs (30 to 60 atoms): 348 to 1,069 s each on 16 vCPUs (AMD EPYC, Intel Xeon).", "rev-vdW-DF2 force constants of a molecule by finite differences in VASP, 10 runs (30 to 60 atoms): 1,480 to 2,197 s each on 16 vCPUs (AMD EPYC, Intel Xeon).", "single points on a molecule, up to r²SCAN+rVV10, in VASP, 2 runs (30 to 60 atoms): 274 to 797 s each on 16 vCPUs (AMD EPYC, Intel Xeon).", "single points on a molecule, up to PBE0, in VASP, 2 runs (30 to 60 atoms): 187 to 373 s each on 16 vCPUs (AMD EPYC, Intel Xeon)."]}